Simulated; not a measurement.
{"formula": "C23H19N3S2", "space_group": "C2", "property": "relaxed structure and formation energy", "method": {"name": "r²SCAN+rVV10", "program": "dft", "known_error": "On molecular and organic crystals with hydrogen in our tests, none with a Hubbard U, it put 14 formation energies 0.1 eV per atom below their measured enthalpies, and made volumes 5% too small, on average. Its competing phases and elements may have used any of our builds. Put on one zero, their energies agreed within 0.13 meV per atom in nine of ten, but about one magnetic run in fifty ended in another state."}, "notes": ["A learned potential took the relaxation's first steps, and DFT finished it. No distortion of lower symmetry was looked for, except any that an order of spins or orbitals brings, so the crystal may be unstable against one.", "The hull is built from a list of measured and predicted phases of these elements, in the same method. Most of those were relaxed by a learned potential and then loosely by DFT, which in a few left the potential's cell as it was.", "The formation energy leaves out zero-point energy, which matters with so much hydrogen.", "The cohesive energy is relative to free atoms, and not to free molecules.", "An organic compound can lie far above the hull and still keep, since its bonds change only over high barriers.", "The groups are judged by their atoms' distances, and leave out bonds to metals.", "A label such as C1 counts that element's sites, in the structure's order.", "The formation energy is relative to graphite, H₂ molecules, N₂ molecules and orthorhombic S₈.", "Our list of phases has no other structure of this formula, so none was compared.", "In a crystal of molecules, the gap in r²SCAN+rVV10 was typically 35 to 45% narrower than by G₀W₀ in our tests."], "values": {"formation_energy_eV_per_atom": 0.023, "energy_above_hull_meV_per_atom": 204, "cohesive_energy_eV_per_atom": 5.13, "band_gap_eV": 2.65, "gap_is_direct": false, "least_direct_gap_eV": 2.77, "density_g_per_cm3": 1.45, "volume_Å3_per_atom": 9.76, "magnetic_order": "none", "covalent_groups_of_non_metals_per_formula_unit": {"C23H19N3S2": 1}, "dimensions_of_bonding": 0, "is_polar": true, "nearest_neighbours_Å": {"C–H": 1.08, "C–N": 1.27, "C–C": 1.39, "C–S": 1.77}, "neighbours": {"C1, C3, C7, C9, C10, C11 and C12": "1 H at 1.08 to 1.09 Å and 2 C at 1.39 to 1.40 Å (C–C–C 118 to 121°)", "C2": "1 N at 1.33 Å and 2 C at 1.39 and 1.47 Å", "C4": "1 N at 1.27 Å, 1 C at 1.47 Å (N–C–C 124°) and 1 S at 1.77 Å", "C5": "2 H at 1.09 Å (110° apart), 1 C at 1.55 Å and 1 S at 1.82 Å (C–C–S 105°)", "C6": "1 H at 1.10 Å, 1 N at 1.46 Å and 2 C at 1.52 and 1.55 Å", "C8": "3 C (1 at 1.39, 1 at 1.40 and 1 at 1.52 Å)", "H1, H2, H3, H4, H5, H6, H7, H8, H9 and H10": "1 C at 1.08 to 1.10 Å", "N1": "2 C at 1.33 Å (118° apart)", "N2": "2 C at 1.27 and 1.46 Å (112° apart)", "S": "2 C at 1.77 and 1.82 Å (88° apart)"}, "lowest_mixture_of_other_formulas": [{"formula": "C", "share_of_atoms": 0.452}, {"formula": "(NH4)2S", "space_group": "Fm-3m", "share_of_atoms": 0.322, "formation_energy_eV_per_atom": -0.377, "structure_is_from": "OQMD"}, {"formula": "CH4", "space_group": "I-43m", "share_of_atoms": 0.186, "formation_energy_eV_per_atom": -0.258, "structure_is_from": "the Materials Project"}, {"formula": "(NH4)2S5", "space_group": "P2_1/c", "share_of_atoms": 0.04, "formation_energy_eV_per_atom": -0.3, "structure_is_from": "the Materials Project"}], "energy_above_that_mixture_meV_per_atom": 204}, "measured": ["Measured at 173 K: a = 23.057 Å, b = 7.598 Å, c = 5.578 Å and β = 101.89° (Nobbs et al., Dalton Transactions, 2012; COD 7019025). The relaxed volume is 4.0% smaller. In the measured cell, the relaxed fractional coordinates put every atom but H within 0.07 Å of its measured place, and every H within 0.22 Å. A measured place of H is often rough, above all where it was found with X-rays, which hardly see H and put it too near the atom that it is bonded to.", "Measured: volume 10.17 Å³/atom (173 K, diffraction)."], "structure": {"cell": {"a": 22.947, "b": 7.492, "c": 5.464, "beta": 102.39}, "sites": [["C", "2a", 0, 0, 0], ["C", "4c", 0.03, 0.2798, 0.8576], ["C", "4c", 0.0308, 0.0938, 0.8492], ["C", "4c", 0.0643, 0.3861, 0.7116], ["C", "4c", 0.1026, 0.638, 0.4914], ["C", "4c", 0.1306, 0.4523, 0.4716], ["C", "4c", 0.1861, 0.9331, 0.1247], ["C", "4c", 0.1948, 0.4417, 0.6174], ["C", "4c", 0.2016, 0.0182, 0.3562], ["C", "4c", 0.2106, 0.3582, 0.8498], ["C", "4c", 0.2301, 0.8536, 0.0221], ["C", "4c", 0.2391, 0.522, 0.5158], ["H", "2a", 0, 0.8554, 0], ["H", "4c", 0.0553, 0.0279, 0.7264], ["H", "4c", 0.0679, 0.6663, 0.3253], ["H", "4c", 0.1302, 0.4262, 0.2739], ["H", "4c", 0.1356, 0.7447, 0.5203], ["H", "4c", 0.1398, 0.9277, 0.0263], ["H", "4c", 0.1676, 0.0805, 0.4382], ["H", "4c", 0.177, 0.2925, 0.9299], ["H", "4c", 0.2188, 0.7857, 0.8431], ["H", "4c", 0.2273, 0.5874, 0.3348], ["N", "2a", 0, 0.3715, 0], ["N", "4c", 0.0941, 0.319, 0.5624], ["S", "4c", 0.0671, 0.6203, 0.757]], "relaxed_in": "r²SCAN+rVV10", "before_relaxation": {"source": "a measured one from the Crystallography Open Database", "space_group": "C2", "cell": {"a": 23.057, "b": 7.598, "c": 5.578, "beta": 101.89}, "sites": [["C", "2a", 0, 0, 0], ["C", "4c", 0.0301, 0.2761, 0.8612], ["C", "4c", 0.0307, 0.0925, 0.8523], ["C", "4c", 0.0644, 0.3822, 0.717], ["C", "4c", 0.1027, 0.6288, 0.5009], ["C", "4c", 0.1309, 0.4473, 0.4803], ["C", "4c", 0.1874, 0.9271, 0.1347], ["C", "4c", 0.1945, 0.4361, 0.6196], ["C", "4c", 0.2028, 0.0106, 0.3588], ["C", "4c", 0.2107, 0.3547, 0.8466], ["C", "4c", 0.2306, 0.8492, 0.0325], ["C", "4c", 0.2383, 0.5152, 0.5192], ["H", "2a", 0, 0.8749, 0], ["H", "4c", 0.0518, 0.0325, 0.7475], ["H", "4c", 0.0734, 0.6567, 0.3495], ["H", "4c", 0.13, 0.4227, 0.3035], ["H", "4c", 0.1334, 0.722, 0.5289], ["H", "4c", 0.1471, 0.9233, 0.051], ["H", "4c", 0.1731, 0.0649, 0.4292], ["H", "4c", 0.1812, 0.3022, 0.9196], ["H", "4c", 0.22, 0.7916, 0.8785], ["H", "4c", 0.2279, 0.573, 0.3654], ["N", "2a", 0, 0.3673, 0], ["N", "4c", 0.0943, 0.314, 0.5726], ["S", "4c", 0.067, 0.6119, 0.7597]]}}, "notes_on_the_results": {"notes": ["The strongest bonds, judged by their lengths, form separate C₂₃H₁₉N₃S₂ groups, and the shortest contact between those is H–H at 2.32 Å. Between atoms other than H it is C–N at 3.26 Å.", "No moments survive from a start with parallel spins.", "The band gap is indirect, from the zone-boundary point k = (0.5, 0.5, −0.5) to Γ. The least direct gap lies at a point near k = (0.27, 0, 0.07). Here k is in the reciprocal axes of the conventional cell."]}, "run_times": {"relaxation_and_ground_state": ["The learned potential PET-MAD, first guess at the structure, which DFT may not use (47 atoms): 32 s on 4 vCPUs (AMD EPYC).", "r²SCAN+rVV10 single point (47 atoms, 18 k-points, spin-polarised): 12 s on 16 vCPUs (AMD EPYC).", "r²SCAN+rVV10 relaxation, 2 runs (47 atoms): 20 s (96 k-points, 2 steps) and 34 s (18 k-points, 12 steps) on 16 vCPUs (AMD EPYC).", "r²SCAN+rVV10 single point with band energies, 2 runs (47 atoms, 25 k-points): 14 s (bands at 40 k-points) and 17 s (bands at 36 k-points) on 16 vCPUs (AMD EPYC).", "Together these used 28 vCPU-minutes."]}}